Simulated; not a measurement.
{"formula": "Ag2HgSiTeSe3", "space_group": "Cm", "property": "Bader charges", "method": {"name": "r²SCAN+rVV10, with Bader's analysis of the density", "program": "our DFT code", "known_error": "In our tests on over 100 crystals, our DFT code's and VASP's mean charges of an element differed by 0.01 e in the median, and by about 0.3 e at most, in perchlorates, where our DFT code's match a calculation with all the electrons."}, "notes": ["A Bader charge is not an oxidation state: in a salt it's usually smaller, and in an alloy it also counts how the atoms share the space.", "Our own script averages the atoms' charges, and gives any maximum of the density on a bond between two like atoms of a non-metal or metalloid to those atoms.", "The values leave out spin–orbit coupling.", "The remaining notes are on the crystal's structure and ground state.", "The ground state's two gaps alone don't show whether spin–orbit coupling has inverted the bands.", "r²SCAN+rVV10 puts Cu's and Ag's filled d levels too high, so such a compound's gap is typically 0.6 to 1.1 eV too narrow, and can close."], "caution": "The crystal's structure or ground state is in some doubt; see the notes after the results.", "structure": {"cell": {"a": 8.509, "b": 8.251, "c": 7.282, "beta": 124.3}, "sites": [["Ag", "4b", 0, 0.2202, 0], ["Hg", "2a", 0.4348, 0, 0.4897], ["Si", "2a", 0.9454, 0, 0.4789], ["Te", "2a", 0.3035, 0, 0.7594], ["Se", "2a", 0.828, 0, 0.6915], ["Se", "4b", 0.3619, 0.2784, 0.2511]], "relaxed_in": "r²SCAN+rVV10", "starting_structure": "a calculated one from the Open Quantum Materials Database"}, "values": {"mean_charges_e": {"Ag": 0.29, "Hg": 0.37, "Si": 1.88, "Te": -0.31, "Se": -0.84}, "mean_basin_volumes_Å3": {"Ag": 23.1, "Hg": 27.4, "Si": 10.6, "Te": 35.9, "Se": 30.3}}, "ground_state": {"method": "r²SCAN+rVV10", "program": "our DFT code", "energy_above_hull_meV_per_atom": 51, "magnetic_order": "none"}, "notes_on_the_results": {"notes": ["The remaining notes are on the crystal's structure and ground state.", "The crystal's relaxation moved far from the starting structure."]}, "run_times": {"this_property": ["Our DFT code, r²SCAN+rVV10 single point with Bader charges (8 atoms, 180 k-points): 25 s on 4 vCPUs (AMD EPYC)."]}}